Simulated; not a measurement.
{"material": "amorphous Al₅₉Si₄₁ oxide", "family": "silicate glasses and oxynitrides", "design": {"base": "Si", "second": "Al", "second_percent": 59, "third": null, "third_percent": 0, "fourth": null, "fourth_percent": 0, "nitrogen": 0}, "nominal_atomic_percent": {"Al": 21.81, "O": 63.03, "Si": 15.16}, "method": "One cell of this glass, which learned potentials quenched from the melt and DFT then relaxed. One cell's values scatter about the glass's. Springs kept the hot anions from pairing. So fast a quench leaves more disorder than a real glass has, and the composition may really crystallise or unmix. VASP then calculated the cells in r²SCAN+rVV10 at one k-point, without spin. A learned potential proposes how the ions follow a strain or a field, and directions in which it slides are pinned. That can leave one cell's modulus a fifth too high. The moduli are Voigt's averages, an upper bound. Neighbours are counted within 1.32 times the cation's usual distance to its three nearest anions, and their means are over the cations. The mean bond length averages each kind of bond's median. The formation energy is from the elements' crystals and molecules, with no correction. The electrons' responses are plain r²SCAN's. The spectrum is of independent electrons on a finer mesh, with the empty bands raised by HSE06's shift. Tauc's line is fitted where α is 30,000 to 200,000 per cm, and no gap is given where it ends well below the cells' lowest transitions. The index is at 633 nm, from ε∞ in a finite field, with that spectrum's dispersion.", "check_against_measurements": {"summary": "Against measurements on dense films and bulk glasses of oxides and oxynitrides, this method's mean error, and its root-mean-square error in a change, were: density 1% low and 5% (45 cases); Young's modulus 18% low and 21% (29 cases); index 1% high and 3% (34 cases); dielectric constant κ 3% low and 37% (76 cases); Tauc gap 13% low and 23% (31 cases, and 1 with no value). Over amorphous materials of all sorts, they were 1% high and 2% for 50 bond lengths, and 1% high and 13% for 53 coordination numbers. No formation energy or thermal conductivity was compared.", "properties": {"density": {"bar": "met", "least_change_taken_as_resolved": "12%"}, "Young's modulus": {"bar": "missed, with an error in a change of 21% (23% among films), against a bar of 11% and 64% for predicting no change", "least_change_taken_as_resolved": "26%"}, "refractive index": {"bar": "missed, with an error in a change of 4.1% among films, against a bar of 3.5% and 19% for predicting no change", "least_change_taken_as_resolved": "7%"}, "dielectric constant κ": {"bar": "missed, with an error in a change of 37% (45% among films), against a bar of 15% and 90% for predicting no change", "least_change_taken_as_resolved": "57%"}, "Tauc gap": {"bar": "missed, with an error in a change of 23%, against a bar of 9% and 39% for predicting no change", "least_change_taken_as_resolved": "26%"}, "mean bond length": {"bar": "missed, with an error in a change of 2.7% among films, against a bar of 2% and 22% for predicting no change", "least_change_taken_as_resolved": "4%"}, "mean coordination number": {"bar": "missed, with an error in a change of 13% (15% among films), against a bar of 10% and 69% for predicting no change", "least_change_taken_as_resolved": "17%"}}}, "atoms_in_the_cell": {"Al": 22, "O": 65, "Si": 16}, "density_g_per_cm3": 2.78, "youngs_modulus_gpa": 114.202, "mean_coordination": 4.184, "mean_bond_length_angstrom": 1.716, "formation_energy_ev_per_atom": -3.087, "static_dielectric_constant": 6.736, "refractive_index": 1.592, "tauc_gap_ev": 6.366, "bulk_modulus_gpa": 84.232, "shear_modulus_gpa": 44.819, "electronic_dielectric_constant": 2.503, "hse06_gap_between_levels_at_gamma_ev": 5.798, "failures": [], "structure_from_the_learned_potential": {"cubic_cell_side_angstrom": 10.764, "positions_angstrom": {"Al": [[9.913, 4.792, 1.116], [7.841, 7.022, 8.128], [5.327, 1.206, 0.177], [1.66, 3.557, 1.303], [9.472, 8.76, 9.109], [0.098, 5.88, 8.936], [8.347, 10.5, 1.851], [8.073, 1.204, 9.537], [4.723, 5.848, 1.743], [3.841, 6.418, 5.166], [5.278, 4.993, 7.263], [1.27, 1.767, 8.312], [1.863, 8.102, 5.854], [10.219, 9.324, 4.177], [1.651, 0.303, 5.637], [5.145, 6.721, 9.633], [9.965, 4.313, 6.0], [9.254, 2.17, 1.547], [1.195, 5.143, 4.416], [6.167, 9.573, 9.015], [4.914, 3.991, 3.803], [8.163, 0.674, 4.467]], "O": [[10.041, 9.814, 2.414], [3.174, 6.672, 1.385], [7.693, 8.69, 8.819], [3.47, 4.989, 6.236], [10.644, 3.144, 1.334], [0.469, 0.8, 6.915], [7.048, 1.359, 5.552], [3.774, 7.096, 8.672], [8.857, 1.265, 2.972], [10.173, 9.253, 10.585], [9.485, 7.799, 4.109], [9.401, 10.528, 5.37], [5.539, 8.382, 10.311], [5.259, 9.255, 2.292], [4.38, 5.661, 3.639], [6.292, 1.61, 1.649], [7.635, 5.876, 4.225], [10.63, 2.58, 8.881], [8.785, 0.883, 0.436], [6.611, 3.27, 3.867], [8.112, 3.548, 1.568], [6.363, 6.103, 8.484], [4.818, 5.375, 10.702], [5.38, 4.11, 2.038], [1.361, 6.892, 9.998], [9.888, 4.808, 10.095], [10.149, 9.293, 7.609], [3.026, 10.507, 6.499], [5.301, 9.517, 7.503], [1.451, 5.143, 8.162], [0.836, 7.888, 1.631], [5.516, 6.253, 5.94], [10.174, 5.36, 4.494], [7.37, 10.205, 3.477], [6.484, 0.403, 9.747], [8.735, 0.618, 8.014], [2.624, 3.94, 10.659], [1.765, 3.969, 3.273], [2.522, 2.13, 1.92], [8.767, 3.215, 5.468], [8.086, 2.944, 9.356], [1.942, 0.903, 9.584], [9.212, 6.008, 2.1], [1.521, 10.337, 1.04], [1.985, 6.652, 4.799], [6.315, 8.072, 4.43], [3.874, 2.722, 4.223], [1.021, 9.428, 5.011], [2.399, 2.688, 7.402], [7.522, 9.214, 1.017], [2.522, 9.148, 9.713], [7.944, 7.148, 6.429], [5.033, 10.22, 4.845], [4.055, 0.066, 0.223], [6.096, 6.914, 1.58], [4.177, 4.37, 8.467], [9.508, 7.01, 8.823], [9.554, 4.675, 7.675], [1.589, 1.403, 4.347], [0.893, 5.331, 1.272], [5.012, 2.743, 10.312], [0.992, 4.185, 5.902], [3.67, 8.174, 5.732], [6.237, 3.806, 6.394], [1.543, 7.827, 7.53]], "Si": [[5.929, 9.462, 3.746], [9.095, 6.323, 3.644], [9.806, 10.719, 7.038], [6.662, 3.098, 2.137], [6.128, 8.441, 1.137], [7.179, 2.946, 5.463], [4.349, 9.649, 6.223], [2.367, 7.785, 8.907], [2.472, 2.424, 3.491], [6.887, 6.855, 5.288], [4.1, 4.004, 10.038], [1.67, 6.703, 0.912], [9.461, 3.638, 8.97], [0.28, 9.332, 1.154], [2.549, 10.566, 10.539], [2.26, 4.249, 7.112]]}}, "structure_relaxed_by_dft": {"cubic_cell_side_angstrom": 10.755, "positions_angstrom": {"Al": [[9.891, 4.777, 1.121], [7.84, 7.005, 8.124], [5.328, 1.196, 0.178], [1.665, 3.561, 1.31], [9.467, 8.745, 9.103], [0.103, 5.873, 8.942], [8.339, 10.493, 1.848], [8.067, 1.203, 9.529], [4.723, 5.842, 1.745], [3.834, 6.424, 5.159], [5.256, 4.998, 7.245], [1.254, 1.762, 8.299], [1.854, 8.1, 5.851], [10.208, 9.317, 4.175], [1.647, 0.305, 5.634], [5.144, 6.709, 9.621], [9.959, 4.311, 5.991], [9.265, 2.159, 1.546], [1.19, 5.146, 4.403], [6.169, 9.562, 9.008], [4.935, 4.003, 3.814], [8.155, 0.677, 4.462]], "O": [[10.028, 9.808, 2.416], [3.177, 6.669, 1.383], [7.69, 8.676, 8.812], [3.469, 4.998, 6.24], [10.649, 3.136, 1.334], [0.463, 0.797, 6.908], [7.038, 1.354, 5.552], [3.768, 7.081, 8.671], [8.86, 1.27, 2.974], [10.17, 9.239, 10.575], [9.465, 7.797, 4.109], [9.388, 10.515, 5.363], [5.535, 8.37, 10.299], [5.243, 9.246, 2.283], [4.383, 5.668, 3.635], [6.298, 1.604, 1.642], [7.619, 5.865, 4.219], [10.607, 2.571, 8.872], [8.786, 0.882, 0.43], [6.623, 3.263, 3.855], [8.126, 3.546, 1.557], [6.358, 6.092, 8.471], [4.822, 5.368, 10.697], [5.385, 4.111, 2.043], [1.358, 6.883, 10.0], [9.885, 4.797, 10.091], [10.137, 9.281, 7.601], [3.016, 10.5, 6.505], [5.309, 9.504, 7.493], [1.453, 5.136, 8.17], [0.84, 7.886, 1.642], [5.506, 6.264, 5.937], [10.16, 5.351, 4.484], [7.356, 10.212, 3.463], [6.483, 0.395, 9.743], [8.713, 0.621, 7.999], [2.62, 3.945, 10.653], [1.775, 3.969, 3.273], [2.542, 2.136, 1.917], [8.763, 3.206, 5.473], [8.063, 2.945, 9.347], [1.929, 0.895, 9.569], [9.195, 6.009, 2.089], [1.522, 10.333, 1.045], [1.98, 6.651, 4.796], [6.328, 8.077, 4.42], [3.892, 2.731, 4.227], [1.018, 9.425, 5.007], [2.386, 2.685, 7.391], [7.519, 9.204, 1.018], [2.516, 9.138, 9.703], [7.945, 7.132, 6.426], [5.02, 10.216, 4.836], [4.054, 0.058, 0.218], [6.102, 6.905, 1.582], [4.174, 4.357, 8.457], [9.505, 6.998, 8.819], [9.539, 4.671, 7.664], [1.596, 1.411, 4.348], [0.884, 5.328, 1.286], [5.005, 2.735, 10.31], [0.992, 4.201, 5.898], [3.663, 8.171, 5.73], [6.209, 3.815, 6.359], [1.531, 7.809, 7.525]], "Si": [[5.919, 9.462, 3.736], [9.081, 6.318, 3.637], [9.789, 10.707, 7.028], [6.668, 3.098, 2.126], [6.123, 8.431, 1.133], [7.171, 2.942, 5.457], [4.344, 9.645, 6.221], [2.359, 7.771, 8.902], [2.492, 2.425, 3.492], [6.881, 6.855, 5.284], [4.099, 4.001, 10.032], [1.667, 6.697, 0.921], [9.443, 3.637, 8.961], [0.278, 9.327, 1.159], [2.544, 10.555, 10.529], [2.256, 4.25, 7.108]]}}, "run_times": ["melt and quench on the learned potential PET-MAD-S 1.6 (with VASP's single points, to correct its pressure), 4 runs (100 atoms): 6,080 to 8,054 s each on 4 vCPUs (AMD EPYC).", "r²SCAN+rVV10 relaxation in VASP, 6 runs (100 to 103 atoms): 155 to 364 s each on 16 vCPUs (AMD EPYC).", "r²SCAN response to a field in VASP, 4 runs (100 to 103 atoms): 439 to 1,642 s each on 16 vCPUs (AMD EPYC, Intel Xeon).", "r²SCAN+rVV10 force constants in VASP, 4 runs (100 to 103 atoms): 349 to 525 s each on 16 vCPUs (AMD EPYC, Intel Xeon).", "r²SCAN+rVV10 elastic constants in VASP, 6 runs (100 to 103 atoms): 542 to 925 s each on 16 vCPUs (AMD EPYC).", "HSE06 levels in VASP, 4 runs (100 to 103 atoms): 79 to 111 s each on 16 vCPUs (AMD EPYC, Intel Xeon).", "r²SCAN optical spectrum in VASP, 4 runs (100 to 103 atoms): 299 to 485 s each on 16 vCPUs (AMD EPYC).", "melt and quench on the learned potential PET-MAD-S 1.6, 2 runs (100 to 103 atoms): 3,908 to 9,399 s each on 4 vCPUs (AMD EPYC, Intel Xeon)."]}